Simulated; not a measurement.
{"formula": "Na2S·5H2O", "space_group": "Cmcm", "property": "electric field gradients and quadrupole couplings", "method": {"name": "r²SCAN+rVV10", "program": "dft", "known_error": "In our tests on 74 crystals, 83 quadrupole couplings of various elements lay typically 10% from the measured ones, and within 25% four times in five, though small ones can be far off."}, "notes": ["The gradients are for atoms at rest. Vzz is the tensor's principal value of largest size. A coupling is the size of eQVzz/h, for the isotope's tabulated quadrupole moment Q (Stone, IAEA, INDC(NDS)-0833, 2021). A site's number counts its element's sites in the structure's order.", "Our tests had no ²H. Where water or a CH₃, NH₃ or NH₄ group turns, a measured coupling is an average, and can be far smaller.", "The remaining notes are on the crystal's structure and ground state.", "The gap in r²SCAN+rVV10 is typically 20 to 30% too narrow, by our tests."], "caution": "Some of these results are doubtful; see the notes after them.", "structure": {"cell": {"a": 6.375, "b": 12.357, "c": 8.562}, "sites": [["Na", "4a", 0, 0, 0], ["Na", "4c", 0, 0.4546, 0.25], ["O", "4c", 0, 0.0919, 0.25], ["O", "16h", 0.2404, 0.3774, 0.074], ["H", "8g", 0.1237, 0.1386, 0.25], ["H", "16h", 0.1725, 0.3512, 0.5218], ["H", "16h", 0.1863, 0.1848, 0.6206], ["S", "4c", 0, 0.6867, 0.25]], "relaxed_in": "r²SCAN+rVV10", "starting_structure": "a measured one from the Crystallography Open Database"}, "values": {"sites": {"Na1": {"Vzz_1e21_V_per_m2": 0.7, "asymmetry": 0.2, "Vzz_axis": "at 79° to its shortest bond (to O)", "isotope": "23Na", "quadrupole_coupling_size_MHz": 1.76, "highest_NQR_line_MHz": 0.884}, "Na2": {"Vzz_1e21_V_per_m2": 0.186, "asymmetry": 0.59, "Vzz_axis": "along b", "isotope": "23Na", "quadrupole_coupling_size_MHz": 0.467, "highest_NQR_line_MHz": 0.247}, "O1": {"Vzz_1e21_V_per_m2": -14.8, "asymmetry": 0.81, "isotope": "17O", "quadrupole_coupling_size_MHz": 9.16, "highest_NQR_line_MHz": 2.5}, "O2": {"Vzz_1e21_V_per_m2": -14.0, "asymmetry": 0.81, "isotope": "17O", "quadrupole_coupling_size_MHz": 8.68, "highest_NQR_line_MHz": 2.37}, "H1": {"Vzz_1e21_V_per_m2": 3.74, "asymmetry": 0.11, "isotope": "2H", "quadrupole_coupling_size_MHz": 0.259, "highest_NQR_line_MHz": 0.201}, "H2": {"Vzz_1e21_V_per_m2": 3.46, "asymmetry": 0.12, "isotope": "2H", "quadrupole_coupling_size_MHz": 0.239, "highest_NQR_line_MHz": 0.187}, "H3": {"Vzz_1e21_V_per_m2": 3.39, "asymmetry": 0.13, "isotope": "2H", "quadrupole_coupling_size_MHz": 0.234, "highest_NQR_line_MHz": 0.183}, "S": {"Vzz_1e21_V_per_m2": -1.79, "asymmetry": 0.01, "isotope": "33S", "quadrupole_coupling_size_MHz": 3.0, "highest_NQR_line_MHz": 1.5}}}, "ground_state": {"method": "r²SCAN+rVV10", "program": "dft", "energy_above_hull_meV_per_atom": 0, "magnetic_order": "none"}, "notes_on_the_results": {"notes": ["Where the asymmetry is near 1, Vzz's sign and axis say little."]}, "run_times": {"this_property": ["r²SCAN+rVV10 single point with electric field gradients (36 atoms, 144 k-points): 10 s on 16 vCPUs (AMD EPYC)."]}}